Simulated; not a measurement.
{"formula": "Ge8Se7S", "space_group": "P-1", "property": "core-level shift in X-ray photoemission", "of": {"line": "Se 3d", "reference": "2H-NbSe₂, in space group 194"}, "method": {"name": "r²SCAN without spin–orbit coupling, with a core electron taken out of one atom in a supercell of 64 atoms, and the valence electrons relaxed (ΔSCF). Our own script subtracts the reference crystal's result", "program": "VASP 6.6.1, with our DFT code and pydefect 0.10.1 for a charged supercell's images", "known_error": "In our tests on 31 lines of mostly covalent crystals with a gap and no oxygen or halogen, it missed the measured shifts by 0.3 eV on average, usually too high, and by about 0.9 in diamond, AlN and ZnS, while in ionic oxides most shifts were about 1 eV too high."}, "notes": ["The hole leaves the supercell charged. The screening part includes a correction of +0.14 eV for its periodic images, with the electrons' permittivity of 12.0 to 13.1 that our DFT code gives in r²SCAN.", "Counted from the valence band's top, as the known error's measurements of such crystals are too, a shift tells as much of that top as of the atom's charge. Counted from the Fermi level, as most spectra are, the line would lie higher by up to that top's real distance from the conduction band. The top is r²SCAN's, whose error differs between kinds of state, so a small shift between two crystals with unlike tops may be the functional's.", "The sites of Se are numbered as the structure lists them, and a value without a site is the mean over its atoms.", "A positive shift is a higher binding energy than the reference's. The initial-state part is from the level's depth in the ground state, and the screening part is positive where the hole is screened less well than in the reference. Satellites, vibrations and surfaces are left out.", "The level's depth is from the crystal's own cell, and the screening part from two runs of the supercell with the same settings, with the hole and without. There the hole's atom is a species of its own, and the others may have softer PAW files.", "The reference was calculated at its measured structure."], "caution": "The crystal's structure or ground state is in some doubt; see the notes after the results.", "structure": {"cell": {"a": 8.805, "b": 8.805, "c": 11.539, "alpha": 73.81, "beta": 73.65, "gamma": 62.17}, "sites": [["Ge", "2i", 0.088, 0.2162, 0.1227], ["Ge", "2i", 0.0898, 0.4721, 0.6256], ["Ge", "2i", 0.1533, 0.0244, 0.8768], ["Ge", "2i", 0.1587, 0.7781, 0.3762], ["Ge", "2i", 0.3332, 0.7267, 0.6297], ["Ge", "2i", 0.3495, 0.4641, 0.1214], ["Ge", "2i", 0.4004, 0.2845, 0.8785], ["Ge", "2i", 0.409, 0.0274, 0.3754], ["Se", "2i", 0.0305, 0.5211, 0.1459], ["Se", "2i", 0.1023, 0.0964, 0.3512], ["Se", "2i", 0.1471, 0.1537, 0.6481], ["Se", "2i", 0.2808, 0.7701, 0.1469], ["Se", "2i", 0.358, 0.3437, 0.3496], ["Se", "2i", 0.3936, 0.4076, 0.6505], ["Se", "2i", 0.4698, 0.9778, 0.8529], ["S", "2i", 0.2156, 0.7361, 0.8467]], "relaxed_in": "r²SCAN+rVV10", "starting_structure": "an ordered model of a disordered alloy, made by putting other elements into a structure from the Materials Project or the Crystallography Open Database and relaxing it with the learned potential PET-OMat"}, "values": {"binding_energy_from_the_valence_band_top_eV": 53.77, "binding_energy_shift_eV": 0.67, "initial_state_part_eV": 0.44, "screening_part_eV": 0.23, "binding_energy_from_the_valence_band_top_by_site_eV": {"Se1": 53.78, "Se2": 53.77, "Se3": 53.77, "Se4": 53.75, "Se5": 53.78, "Se6": 53.77, "Se7": 53.77}, "binding_energy_shift_by_site_eV": {"Se1": 0.68, "Se2": 0.67, "Se3": 0.67, "Se4": 0.65, "Se5": 0.68, "Se6": 0.67, "Se7": 0.67}, "initial_state_part_by_site_eV": {"Se1": 0.45, "Se2": 0.44, "Se3": 0.44, "Se4": 0.43, "Se5": 0.45, "Se6": 0.43, "Se7": 0.44}, "screening_part_by_site_eV": {"Se1": 0.23, "Se2": 0.23, "Se3": 0.23, "Se4": 0.22, "Se5": 0.23, "Se6": 0.24, "Se7": 0.23}, "counted_from": "the valence band's top", "reference_counted_from": "the Fermi level"}, "ground_state": {"method": "r²SCAN+rVV10", "program": "our DFT code", "energy_above_hull_meV_per_atom": 30, "magnetic_order": "none"}, "notes_on_the_results": {"notes": ["The remaining notes are on the crystal's structure and ground state.", "At its size, the gap in r²SCAN+rVV10 is typically 20 to 40% too narrow, by our tests, and can be under half the real one."]}, "run_times": {"this_property": ["Our DFT code, r²SCAN DFPT permittivity and Born charges with their ground state (32 atoms, 48 k-points, 100-point k-mesh for the density and further k-points of its own for the field's response): 10 min on 32 vCPUs (AMD EPYC).", "pydefect, image-charge correction: 2 s on 4 vCPUs (Intel Xeon).", "Its runs, timed or not, include those on its reference."]}}